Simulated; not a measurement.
{"formula": "Cu2Au2Ge", "space_group": "C2/m", "property": "electric field gradients and quadrupole couplings", "method": {"name": "r²SCAN", "program": "dft", "known_error": "These runs use's own PAW data, which differ from the ground state's."}, "notes": ["The gradients are for atoms at rest. Vzz is the tensor's principal value of largest size. A coupling is the size of eQVzz/h, for the isotope's tabulated quadrupole moment Q (Stone, IAEA, INDC(NDS)-0833, 2021).", "Spin–orbit coupling is left out, which can move the gradients at and beside Au. In our tests it moved some heavy elements' by next to nothing, and Bi's in Bi₂Se₃ by over half."], "caution": "Some of these results are doubtful; see the notes after them.", "structure": {"cell": {"a": 7.389, "b": 4.644, "c": 4.753, "beta": 111.9}, "sites": [["Cu", "4i", 0.1877, 0, 0.5657], ["Au", "4i", 0.3904, 0, 0.1933], ["Ge", "2a", 0, 0, 0]], "relaxed_in": "r²SCAN", "starting_structure": "a calculated one from the Alexandria database"}, "values": {"sites": {"Cu": {"Vzz_1e21_V_per_m2": 1.88, "asymmetry": 0.81, "isotope": "63Cu", "quadrupole_coupling_size_MHz": 10.0, "highest_NQR_line_MHz": 5.53}, "Au": {"Vzz_1e21_V_per_m2": -11.6, "asymmetry": 0.53, "Vzz_axis": "at 76° to its shortest bond (to Ge)", "isotope": "197Au", "quadrupole_coupling_size_MHz": 153, "highest_NQR_line_MHz": 80.0}, "Ge": {"Vzz_1e21_V_per_m2": -5.01, "asymmetry": 0.49, "isotope": "73Ge", "quadrupole_coupling_size_MHz": 23.7, "highest_NQR_line_MHz": 3.88}}}, "ground_state": {"method": "r²SCAN", "program": "dft", "energy_above_hull_meV_per_atom": 134, "magnetic_order": "none"}, "notes_on_the_results": {"notes": ["By Löwdin's projections in the DFT code, Au's d orbitals hold 9.69 electrons, and dxy + dx²−y² − (dxz + dyz)/2 − dz² is −0.02, with z along the axis of Vzz. These counts move charge from anions to cations, so they compare only between sites with like neighbours, and to about 0.03 electron. A positive imbalance makes Vzz more positive, but uneven p orbitals, which aren't counted, often outweigh it.", "The gradient at Au is less sure than the known error says. Those of linear gold(I) were 11 to 38% too small, and those of square-planar gold(III) up to 1.9 mm/s off, most of all where the measured one is near zero.", "At Cu and Ge, a coarser mesh of k-points may change the gradient by up to a quarter, or by 0.04 × 10²¹ V/m² where it is small.", "Where the asymmetry is near 1, Vzz's sign and axis say little."]}, "run_times": {"this_property": ["r²SCAN single point with electric field gradients (5 atoms, 4,896 k-points): 5.2 min on 4 vCPUs (Intel Xeon).", "r²SCAN single point with electric field gradients on a coarser k-mesh as a check (5 atoms, 2,700 k-points): 78 s on 4 vCPUs (Intel Xeon).", "r²SCAN single point (5 atoms, 1,296 k-points): 38 s on 4 vCPUs (AMD EPYC).", "Together these used 29 vCPU-minutes."]}}